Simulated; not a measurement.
{"formula": "TlCrAsO6", "space_group": "C2", "property": "magnetocrystalline anisotropy and orbital moments", "method": {"name": "r²SCAN with spin–orbit coupling, in the projected form, by second variation", "program": "dft", "known_error": "Our tests hardly cover such a crystal, and so don't give its error. r²SCAN has no unique form for spins that can tilt. On 60 random magnets with small cells, in the DFT code but with older PAW data and coarser k-meshes, the spin–orbit part in its multicollinear form, which we trust less, differed from the projected form's by a median of 21%, and had the other sign for 6. In the projected form, second variation came within 10% of self-consistent runs for 56 of the 58 of those that had both."}, "notes": ["These values belong to the calculated collinear order, which may well not be the real one, and another order would have others.", "With so heavy an element, second variation can be a third off a self-consistent result.", "The anisotropy is for 0 K, and includes the dipolar energy. We haven't tested the orbital moments against measurements.", "An element's sites are numbered as they come in the structure.", "The remaining notes are on the crystal's structure and ground state.", "r²SCAN can choose the wrong magnetic order, or give one to a crystal that really has none."], "caution": "Some of these results are doubtful; see the notes after them.", "values": {"anisotropy_constant_MJ_per_m3": 0.038, "anisotropy_energy_meV_per_magnetic_atom": 0.024, "easy_axis": "b", "hard_axis": "[1 0 −0.61]", "direction_is_clear_of_the_known_error": false, "spin_magnetisation_T": 0.23, "orbital_moments_μB": {"spins along b": {"Cr": -0.032}, "spins along [0.56 0 1]": {"Cr": -0.031}}}, "structure": {"cell": {"a": 4.994, "b": 8.506, "c": 4.719, "beta": 91.5}, "sites": [["Tl", "2a", 0, 0, 0], ["Cr", "2b", 0, 0.6708, 0.5], ["As", "2b", 0, 0.3283, 0.5], ["O", "4c", 0.1309, 0.4904, 0.713], ["O", "4c", 0.1794, 0.1857, 0.7188], ["O", "4c", 0.1943, 0.8094, 0.7169]], "relaxed_in": "r²SCAN", "starting_structure": "a calculated one from the Alexandria database"}, "ground_state": {"method": "r²SCAN", "program": "dft", "energy_above_hull_meV_per_atom": 35, "magnetic_order": "ferromagnetic", "kind_of_order_is_decided_in_this_method": false}, "notes_on_the_results": {"notes": ["These values may be far off, even in sign, since it is an insulator whose Cr has 2 of one spin's d orbitals, and none of the other's, over 80% full.", "Spin–orbit coupling is added to the collinear state by second variation. In r²SCAN the spin moments within atomic spheres are Cr 1.63, O3 −0.06 μB. Without spin–orbit coupling, and on a rough k-mesh, the gap is about 0.3 eV.", "The easiest direction comes out as b. Spins along [0.56 0 1] cost 0.0236 meV per magnetic atom more, and along [1 0 −0.61], the hardest, 0.2010. The barrier between the first two is K = 0.0378 MJ/m³, to within about 0.0037 from the k-points and their smearing. K is less than semilocal functionals usually miss by in an insulator, so which direction is easier isn't settled.", "In meV per magnetic atom, the energy along [0.56 0 1] less that along b is made of +0.0230 from spin–orbit coupling in second variation and +0.0006 from the dipolar fields between the atoms (without a sample's shape). Half the change in each element's spin–orbit energy is Tl +0.0065, Cr +0.0116, As +0.0023, O +0.0025. That splits what two elements cause together equally between them, and would add up to the first part if second order were exact.", "Orbital moments are means over a site's atoms, projected on orthogonalised (Löwdin) atomic orbitals, in second variation, and positive where parallel to the atom's spin.", "The anisotropy field 2|K|/M would be 0.41 T and the hardness 0.94, but no field, magnetic hardness or energy product is given as a value, since K's sign isn't settled.", "The dipolar part is summed over the spin density of the run without spin–orbit coupling. It leaves out each atom's field on itself, taking an atom to be all the points that lie nearest to it. With touching spheres as the atoms, it would be −0.0004 meV per magnetic atom, in place of +0.0006.", "In its projected form, r²SCAN sees the spin density only along the direction that is being tested, so a tilt of the spins away from that direction has no exchange field.", "The finest k-mesh has 1,440 points, with a smearing of 0.05 eV. The directions are compared by their free energies at that smearing. The PAW data and the cutoff, of 594 eV, are the defaults of the DFT code.", "The remaining notes are on the crystal's structure and ground state.", "The magnetic order is undecided, since the lowest states are too close to rank with confidence.", "The gap depends on the order: in r²SCAN and on the same k-points, another state, with opposed spins and no net moment, has a gap that is 0.24 eV wider.", "Without a U, the gap in r²SCAN of a compound with moments on an open d shell can be several times too narrow."]}, "run_times": {"this_property": ["r²SCAN single point (9 atoms, 180 k-points, spin-polarised): 24 s on 4 vCPUs (Intel Xeon).", "NumPy and SciPy, dipolar sum over the spin density: 4 s on 4 vCPUs (Intel Xeon).", "r²SCAN single point with force-theorem magnetic anisotropy, continued from the converged state (9 atoms, 180 k-points, 1,440-point k-mesh for the non-self-consistent bands, spin-polarised): 3.9 min on 4 vCPUs (Intel Xeon).", "Together these used 17 vCPU-minutes."]}}